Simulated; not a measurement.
{"property": "XPS core-level shifts at a defect", "host": "germanium", "formula": "Ge", "space_group": "Fd-3m", "defect": "a vacancy of Ge next to an interstitial H", "symbol": "v_Ge–H_i(-3)", "charge": -3, "series": ["Core-level shifts of the host's atoms around an interstitial guest next to a vacancy of Ge in germanium"], "method": "Every value is calculated by DFT, and not measured, in the plane-wave PAW program VASP 6.6.1. The cell has 216 sites, on the measured lattice (at 298 K, doi:10.1107/S0021889875010965), with one mean-value k-point, a cutoff of 410 eV, a finer grid for the density than usual and the PAW files Ge_GW and H. The Ge that gets a hole has Ge_d_GW instead, whose d shell is in the valence, both with the hole and without, but not in the relaxation or the table of atoms. The start is the lowest state of this charge in an earlier search of many sites, shapes and spins, in r²SCAN and HSE06. Its relaxation is in the meta-GGA r²SCAN, as a closed shell. That state's bonds, charges and core levels are used to choose at most three atoms, within 5.5 Å of the defect. On that structure, r²SCAN, the screened hybrid HSE06 and the GGA PBEsol give each one's binding energy as the difference of two total energies (ΔSCF), without and with a whole core hole. Its electron leaves the cell, the valence electrons relax, and the atoms and the other core electrons are held. The hole has no spin, and there is no spin–orbit coupling. Such an energy holds a constant of the PAW file, so only its shift is given, from a reference in the same supercell. Our own code aligns each cell with the perfect one by its far atoms' core levels, and takes out the potential of a charged defect's images, as Kumagai and Oba's point charges (Phys. Rev. B 89, 195205) in the crystal's calculated static permittivity. Bader charges are from critic2, with the smooth valence density summed in the whole density's basins, so they can differ from all-electron ones. The warm-ups start from neutral atoms' density, which in a charged cell draws a harmless warning from VASP's mixer (BRMIX).", "definitions": "A positive shift is to a higher binding energy. It's that between two peaks of one sample, with one Fermi level, in the limit of few defects. A defect that moves the Fermi level also moves all the peaks together, which isn't counted. A charged defect's own potential is counted, with no screening by free carriers or by a nearby defect of the other sign. The initial-state part is from the Kohn–Sham core level in the ground state, and the screening part is the rest, which is negative where the electrons screen the hole better than at the reference. The final state is the one that an SCF with a closed shell reached, and there are no satellites, widths or intensities. Few atoms lie beside a dilute defect, so a shift doesn't show that its peak could be seen. A small v is a vacancy.", "lab_check": "This method missed its lab check, whose mark was a mean miss of 25%. On 36 shifts of a host's atom with one or two known bonds changed, r²SCAN's mean miss was 0.63 eV, or 56% of the measured shifts' mean size (59% in HSE06 and 52% in PBEsol). Of the 34 that were measured at 0.3 eV or more, it gave 33 the right sign and 1 almost no shift, but it gave the smaller shift of Si–H in silicon the wrong sign. All are lines of O, C, Si, Ge or As, so no metal's line was checked, and none was measured at a lone defect in a bulk crystal. They are of the same bond at a surface, at an interface or in a film, where its strain, screening and charge differ. Our shift was too large in 13 of the 14 where our defect was charged (mostly O–H), and too small in 15 of the 22 where it was neutral. On 6 shifts between two forms of a guest, mostly in heavily doped or implanted samples, r²SCAN's mean miss was 2.55 eV (89%), with every sign right. Most of that miss is from two shifts in SiO₂ between forms of opposite charge, which it made about 2.5 times too large.", "known_error": "In our tests in r²SCAN, a cell about twice as large moved 35 shifts at 16 charged defects by a mean 0.02 eV (1.5% of their mean size) and at most 0.08, and 12 shifts at 6 neutral ones by a mean 0.04 eV (6%) and at most 0.15, at a deep defect in silicon. A cutoff of 600 eV with harder PAW files for the light elements moved 20 shifts by a mean 0.01 eV (0.7%). Like atoms' core levels in the perfect cells differ by up to 0.04 eV, and mostly by under 0.01, so a shift of under 0.1 eV means little. Searching 61 defects again, with three times the random moves, found a lower state at 7 of their 183 stable charges (4%).", "notes": ["H has no core level.", "With one k-point, atoms that should be alike beside a deep defect in silicon can differ in their places and shifts, and the most shifted of them is the one given. This host's narrow gap probably gives it the same error."], "lines": [{"line": "Ge 2p", "atom": "Ge2", "which": "the Ge whose bonds the defect changes most, or one of several such, which is on or near a site of its own, 1.5 Å from the nearest part of the defect", "neighbours_in_r²SCAN": "1 H at 1.54 Å and 3 Ge at 2.43 to 2.44 Å", "Bader_charge_in_r²SCAN_e": 0.25, "against": "the line of Ge in the perfect crystal", "note": "With the hole the lowest empty level lies only 0.16 eV in PBEsol above the highest filled one, at this k-point. So some charge may have fallen towards that hole, or another final state may lie close by, and this shift is less sure.", "shift_eV": {"r²SCAN": -0.61, "HSE06": -0.64, "PBEsol": -0.59}, "agreement_between_methods": "The three methods agree on the sign. They span 0.05 eV, or 8% of their mean size.", "parts_in_r²SCAN_eV": {"initial_state": -0.69, "screening": 0.08}, "alignment_and_images_included_in_r²SCAN_eV": -0.46, "reference_sites_in_r²SCAN": [{"neighbours": "4 Ge at 2.45 Å", "Bader_charge_e": 0.0}]}, {"line": "Ge 2p", "atom": "Ge5", "which": "of the Ge at and around the defect, the one with the largest initial-state shift, which is on or near a site of its own, 2.0 Å from the nearest part of the defect", "neighbours_in_r²SCAN": "4 Ge at 2.49 to 3.18 Å", "Bader_charge_in_r²SCAN_e": 0.08, "against": "the line of Ge in the perfect crystal", "shift_eV": {"r²SCAN": -1.26, "HSE06": -1.26, "PBEsol": -1.12}, "agreement_between_methods": "The three methods agree on the sign. They span 0.14 eV, or 12% of their mean size.", "parts_in_r²SCAN_eV": {"initial_state": -1.27, "screening": 0.01}, "alignment_and_images_included_in_r²SCAN_eV": -0.46, "reference_sites_in_r²SCAN": [{"neighbours": "4 Ge at 2.45 Å", "Bader_charge_e": 0.0}]}], "structure_in_r²SCAN": {"shape": "One H lies between the sites, with 1 Ge at 1.54 Å. A 4-fold site of Ge is empty, 1.06 Å from the H.", "largest_force_eV_per_Å": 0.03, "triplet_above_the_closed_shell_at_this_structure_and_k_point_eV": 0.43, "primitive_cell_Å": ["0.0000 2.8289 -2.8289", "-2.8285 -2.8288 0.0000", "0.0000 2.8289 2.8289"], "supercell_matrix": [[3, 6, 3], [3, 0, 3], [3, 0, -3]], "nearest_image_Å": 17}, "run_times": ["r²SCAN relaxation in VASP, with core levels and a triplet's single point (216 atoms): 1,061 s on 16 vCPUs (AMD EPYC).", "r²SCAN relaxation of the perfect cell in VASP, with core levels (216 atoms): 403 s on 16 vCPUs (AMD EPYC).", "r²SCAN single point in VASP, and its Bader charges in critic2, 2 runs (216 atoms): 897 to 1,036 s each on 16 vCPUs (AMD EPYC).", "r²SCAN single points without a core hole and with each, in VASP, from a semilocal warm-up, 3 runs (216 atoms): 742 to 1,184 s each on 16 vCPUs (AMD EPYC, Intel Xeon).", "HSE06 single point without a core hole, in VASP, from a semilocal warm-up, 4 runs (216 atoms): 1,335 to 2,819 s each on 16 vCPUs (AMD EPYC, Intel Xeon).", "HSE06 single point with a core hole, in VASP, from a semilocal warm-up, 3 runs (216 atoms): 1,995 to 2,778 s each on 16 vCPUs (AMD EPYC).", "PBEsol single points without a core hole and with each, in VASP, from a semilocal warm-up, 3 runs (216 atoms): 325 to 396 s each on 16 vCPUs (AMD EPYC, Intel Xeon).", "PBEsol single point without a core hole, in VASP, from a semilocal warm-up (216 atoms): 180 s on 16 vCPUs (AMD EPYC)."]}